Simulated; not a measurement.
{"formula": "C2H8CdN4O8Re2S2", "space_group": "P-1", "property": "spin–orbit splittings at the band edges", "method": {"name": "r²SCAN with spin–orbit coupling", "program": "dft", "known_error": "In our tests on 11 semiconductors with no atom heavier than tellurium, r²SCAN's split-off energies were typically 5% under the measured ones (in Carrier and Wei, arXiv:cond-mat/0403409), while its gaps are usually too narrow, and its spin splittings have had only one test against measurement (Sakano et al., arXiv:1205.3005)."}, "notes": ["The bands, and so the gap, were made self-consistent with spin–orbit coupling, with no atom moved.", "The crystal has an inversion, which with time reversal keeps every level twofold, so no band's spins are split.", "Coordinates of k are in the reciprocal axes of the conventional cell.", "The remaining notes are on the crystal's structure and ground state.", "The gap in r²SCAN+rVV10 is typically 20 to 30% too narrow, by our tests."], "structure": {"cell": {"a": 8.749, "b": 8.968, "c": 9.899, "alpha": 77.15, "beta": 67.94, "gamma": 66.39}, "sites": [["Cd", "2i", 0.0933, 0.2898, 0.4202], ["Re", "2i", 0.0151, 0.9693, 0.7506], ["Re", "2i", 0.2111, 0.5788, 0.0568], ["C", "2i", 0.3742, 0.4653, 0.4132], ["C", "2i", 0.4999, 0.0089, 0.7822], ["O", "2i", -0.007, 0.2715, 0.9055], ["O", "2i", 0.0165, 0.8413, 0.3509], ["O", "2i", 0.0713, 0.8179, 0.6386], ["O", "2i", 0.1865, 0.9179, 0.8165], ["O", "2i", 0.1747, 0.0263, 0.1078], ["O", "2i", 0.2013, 0.411, 0.1876], ["O", "2i", 0.2717, 0.5205, 0.8834], ["O", "2i", 0.3601, 0.6531, 0.0649], ["N", "2i", 0.3672, 0.1508, 0.8111], ["N", "2i", 0.3871, 0.6112, 0.3684], ["N", "2i", 0.4989, 0.6645, 0.6497], ["N", "2i", 0.4888, 0.1108, 0.1132], ["H", "2i", 0.263, 0.1536, 0.9033], ["H", "2i", 0.2884, 0.7122, 0.4123], ["H", "2i", 0.3374, 0.2298, 0.7264], ["H", "2i", 0.3905, 0.6525, 0.7316], ["H", "2i", 0.3893, 0.2196, 0.1332], ["H", "2i", 0.4073, 0.8973, 0.9801], ["H", "2i", 0.4839, 0.6251, 0.2752], ["H", "2i", 0.5051, 0.7772, 0.6128], ["S", "2i", 0.1953, 0.4385, 0.5583], ["S", "2i", 0.3466, 0.0088, 0.3907]], "relaxed_in": "r²SCAN+rVV10", "starting_structure": "a measured one from the Crystallography Open Database"}, "values": {"r²SCAN_gap_without_the_coupling_eV": 3.24, "r²SCAN_gap_with_the_coupling_eV": 3.2, "valence_top_at": "zone-boundary point k = (0.5, 0, 0)", "conduction_bottom_at": "zone-boundary point k = (0, 0.5, 0)", "valence_spin_splitting_meV": 0, "valence_spin_splitting_coefficient_α_eV_Å": 0, "conduction_spin_splitting_meV": 0, "conduction_spin_splitting_coefficient_α_eV_Å": 0}, "ground_state": {"method": "r²SCAN+rVV10", "program": "dft", "energy_above_hull_meV_per_atom": 100, "magnetic_order": "none"}, "notes_on_the_results": {"notes": ["Without the coupling, neither edge is a threefold level that lies clear of the other bands, so no split-off energy is given."]}, "run_times": {"this_property": ["r²SCAN single point, 2 runs (54 atoms): 9 s (18 k-points) and 27 s (80 k-points) on 16 vCPUs (AMD EPYC).", "r²SCAN single point with band energies, 2 runs (54 atoms, 18 k-points): 25 s (bands at 46 k-points) and 32 s (bands at 97 k-points) on 16 vCPUs (AMD EPYC).", "r²SCAN+SOC single point with band energies (54 atoms, 18 k-points, with a search for the band edges over many further k-points): 38 s on 16 vCPUs (AMD EPYC).", "Together these used 35 vCPU-minutes."]}}